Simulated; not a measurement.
{"formula": "Y2CoZn3", "space_group": "Cm", "property": "orbital make-up of the electronic states", "method": {"name": "r²SCAN, with Löwdin's projections of the states", "program": "our DFT code", "known_error": "In our tests on 61 crystals, our DFT code and VASP agreed within 0.05 eV on a centre and 1 point on a share nine times in ten, but another choice of orbitals often changes a share by 10 to 60% of itself, and typically moves a centre by 0.1 eV, or by 0.3 for an early metal's d and 0.7 for a metal's p."}, "notes": ["Our DFT code projects the states on free atoms' orbitals, made orthogonal by Löwdin's method, and our own script averages over energy, so counts and shares are approximate.", "A shell's centre is the mean energy of the middle 80% of its filled states, over all its element's atoms, and its marks are the means around their 10% and 90% points. Its count includes its share of the bonds, so a formally empty shell has one too.", "In our tests against measurement (in arXiv:1505.05245 and arXiv:2007.11150), r²SCAN put the d states of Zn and Cd 1.6 to 3.2 eV too high.", "Energies are from the Fermi level, and states are counted down to −12 eV, or −17 for Y 4d and Zn 3d. A shell may have gaps between its marks, so its centre is a mean and needn't be a level. Weight in a distant band can pull a mark far out, and the centre too.", "Densities of states are of both spins, and are converged to about 5%, except beside narrow peaks and in dips. Those at the Fermi level are averaged over about 0.1 eV, so beside a steep edge they take in its tail.", "The rest of the states lies in shells that aren't named, such as most elements' outer s, or in no orbital, as between the atoms. Most metals' empty p shells aren't projected on, so their neighbours' counts and shares take in part of that weight.", "The d shell of Y is wide enough to take in part of the neighbours' states, so its weight in the filled states and at the Fermi level can be too high.", "The remaining notes are on the crystal's structure and ground state.", "r²SCAN puts the magnetic metals Cr, Fe and Co too low in energy beside many of their compounds, so one that has been made can seem unstable, most of all where that element is among its competing phases.", "r²SCAN can give a metal moments that are too large, or that the real one lacks, and can choose the wrong order."], "structure": {"cell": {"a": 10.172, "b": 4.331, "c": 7.073, "beta": 132.58}, "sites": [["Y", "2a", 0, 0, 0], ["Y", "2a", 0.0818, 0, 0.5856], ["Co", "2a", 0.384, 0, 0.5977], ["Zn", "2a", 0.3775, 0, 0.1832], ["Zn", "2a", 0.7061, 0, 0.0095], ["Zn", "2a", 0.7124, 0, 0.4111]], "relaxed_in": "r²SCAN", "starting_structure": "a calculated one from the Alexandria database"}, "values": {"filled_shells": {"Y 4d": {"electrons_per_atom": 2.5, "centre_eV": -1.95, "lower_mark_eV": -5.4, "upper_mark_eV": -0.3}, "Co 3d": {"electrons_per_atom": 7.8, "centre_eV": -2.21, "lower_mark_eV": -3.4, "upper_mark_eV": -0.9}, "Zn 3d": {"electrons_per_atom": 9.9, "centre_eV": -7.28, "lower_mark_eV": -7.7, "upper_mark_eV": -6.9}}, "states_at_the_fermi_level_per_eV_per_atom": 0.6, "mean_states_per_eV_per_atom_in_ranges_from_the_fermi_level": {"−1.5 to 0 eV": 0.74, "−0.3 to 0 eV": 0.69, "0 to 0.3 eV": 0.7, "0 to 1.5 eV": 0.7}, "shares_at_the_fermi_level_percent": {"Y 4d": 49, "Co 3d": 17, "Zn 3d": 1, "the rest": 34}, "states_at_the_fermi_level_per_eV_per_atom_of_its_element": {"Y 4d": 0.87, "Co 3d": 0.59, "Zn 3d": 0.011}}, "ground_state": {"method": "r²SCAN", "program": "our DFT code", "energy_above_hull_meV_per_atom": 89, "magnetic_order": "antiferromagnetic"}, "notes_on_the_results": {"notes": ["Within 1.5 eV of the Fermi level the density of states, per eV and atom and averaged over about 0.1 eV, is highest (1.03) at −1.40 eV. Within 1.5 eV of the Fermi level it is lowest (0.53) at +1.45 eV."]}, "run_times": {"this_property": ["Our DFT code, r²SCAN single point with density of states (12 atoms, 324 k-points, 2,023-point k-mesh for the density of states, spin-polarised): 12 min on 16 vCPUs (AMD EPYC).", "Our DFT code, r²SCAN single point with density of states (12 atoms, 980 k-points, 2,023-point k-mesh for the density of states, spin-polarised): 16 min on 32 vCPUs (AMD EPYC).", "Our DFT code, r²SCAN single point with density of states, with its SCF unconverged (12 atoms, 980 k-points, 2,023-point k-mesh for the density of states, spin-polarised): 11 min on 16 vCPUs (AMD EPYC).", "Together these used 15 vCPU-hours."]}}